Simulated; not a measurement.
{"material": "amorphous Sc₀.₆Sn₀.₄O₁.₇ on 4H-SiC", "family": "amorphous insulators on GaN and silicon carbide", "design": {"channel": "4H-SiC", "host": "Sc", "guest": "Sn", "share": 0.4, "nitrogen": 0}, "what": "one periodic stack of amorphous Sc₀.₆Sn₀.₄O₁.₇ and 4H-SiC(0001), with two interfaces", "formula": "Sc22Sn15C120H24O75Si120", "method": "Quenched from the melt with the learned potential PET-MAD, and partly relaxed in r²SCAN with the channel's inner planes held. The barriers use this stack's line-up, HSE06 edges for the channel, and dielectric-dependent PBE0 edges for the vibrating glass. The channel is two mirrored halves, whose backs are capped with hydrogen and face each other across a gap.", "check_against_measurements": {"summary": "Barriers for holes were compared with 18 photoemission values from three groups, mostly of simple oxides on GaN. A change of insulator within one group's values was 0.63 eV off, against 1.03 eV for predicting no change, but among the metal oxides alone it was hardly better than predicting no change. Barriers for electrons failed the same check (1.6 eV off, no better than no change), and oxynitrides, the interface's own dipole and the other properties are unchecked.", "properties": {"barrier for holes": {"bar": "missed, with an error in a change of 0.63 eV, where 0.5 was allowed and predicting no change gives 1.03", "least_change_taken_as_resolved": "0.65 eV"}}, "failed": {"barrier for electrons": "an error in a change of 1.63 eV, against a bar of 0.50 and 1.60 for predicting no change"}}, "known_limit": "Against 12 measured cases on GaN and SiC, ten of this method's conduction edges were within about 0.8 eV, as often high as low. MgO's was about 3 eV too low, and that of an oxide of Al and Ti 1.5 eV too high. So a change in the barrier for electrons between insulators was no better than predicting none.", "caveats": ["By our own rule, a cell is partly crystallised if its cations' strongest Bragg peak is over half a perfect crystal's. Glassy ones have 0.15 to 0.4 of it, and some lie between.", "The hybrid's gaps of these glasses can miss those of real films by about 2 eV either way. Silica's is 9.9 eV against a measured 8.9 (Afanas'ev and Stesmans, 2000), and MgO's barriers on GaN are 2.3 eV for holes and 0.1 for electrons, against a measured 1.2 and 2.8 (Supardan and colleagues, 2019)."], "quench_ps": 13.8, "partly_crystallised": false, "strongest_bragg_peak_of_the_cations": 0.238, "barriers_ev": {"electrons": -0.946, "holes": 2.454}, "r2scan_gap_at_one_k_point_ev": 1.174, "largest_force_left_ev_angstrom": 0.113, "structure_from_learned_potential": {"lattice_angstrom": [[9.228, 5.328, 0.0], [-9.228, 5.328, 0.0], [0.0, 0.0, 45.981]], "sites_fractional": [["Si", 0.9996, 0.5003, 0.5949], ["Si", 0.1689, 0.836, 0.5974], ["Si", 0.0015, 0.0016, 0.5964], ["Si", 0.165, 0.3308, 0.5951], ["Si", 0.3359, 0.668, 0.5955], ["Si", 0.3327, 0.1651, 0.5967], ["Si", 0.5026, 0.5023, 0.5967], ["Si", 0.6664, 0.8325, 0.5964], ["Si", 0.4977, 0.9965, 0.597], ["Si", 0.6672, 0.3314, 0.596], ["Si", 0.8332, 0.6654, 0.5968], ["Si", 0.8321, 0.166, 0.5959], ["C", 0.1678, 0.6683, 0.5829], ["C", 0.3331, 0.9991, 0.5824], ["C", 0.1666, 0.1665, 0.582], ["C", 0.3333, 0.4991, 0.5828], ["C", 0.5003, 0.8325, 0.5819], ["C", 0.5008, 0.3336, 0.5832], ["C", 0.6684, 0.6669, 0.5822], ["C", 0.8343, 0.0006, 0.583], ["C", 0.6656, 0.1645, 0.5829], ["C", 0.8332, 0.4991, 0.5821], ["C", 0.0009, 0.8337, 0.5835], ["C", 0.9989, 0.3329, 0.5819], ["Si", 0.1671, 0.6676, 0.5414], ["Si", 0.333, 0.9995, 0.5416], ["Si", 0.1666, 0.1664, 0.5413], ["Si", 0.3336, 0.4999, 0.5414], ["Si", 0.4998, 0.8331, 0.5413], ["Si", 0.5001, 0.3334, 0.5418], ["Si", 0.667, 0.6666, 0.5415], ["Si", 0.8335, 0.0001, 0.5416], ["Si", 0.6662, 0.166, 0.5415], ["Si", 0.833, 0.4998, 0.5412], ["Si", 0.0002, 0.8336, 0.5419], ["Si", 0.9995, 0.333, 0.541], ["C", 0.1667, 0.5, 0.5277], ["C", 0.3333, 0.8333, 0.5277], ["C", 0.1667, 1.0, 0.5277], ["C", 0.3333, 0.3333, 0.5277], ["C", 0.5, 0.6667, 0.5277], ["C", 0.5, 0.1667, 0.5277], ["C", 0.6667, 0.5, 0.5277], ["C", 0.8333, 0.8333, 0.5277], ["C", 0.6667, 1.0, 0.5277], ["C", 0.8333, 0.3333, 0.5277], ["C", 0.0, 0.6667, 0.5277], ["C", 0.0, 0.1667, 0.5277], ["Si", 0.1667, 0.5, 0.4865], ["Si", 0.3333, 0.8333, 0.4865], ["Si", 0.1667, 1.0, 0.4865], ["Si", 0.3333, 0.3333, 0.4865], ["Si", 0.5, 0.6667, 0.4865], ["Si", 0.5, 0.1667, 0.4865], ["Si", 0.6667, 0.5, 0.4865], ["Si", 0.8333, 0.8333, 0.4865], ["Si", 0.6667, 1.0, 0.4865], ["Si", 0.8333, 0.3333, 0.4865], ["Si", 0.0, 0.6667, 0.4865], ["Si", 0.0, 0.1667, 0.4865], ["C", 0.1667, 0.6667, 0.4728], ["C", 0.3333, 0.0, 0.4728], ["C", 0.1667, 0.1667, 0.4728], ["C", 0.3333, 0.5, 0.4728], ["C", 0.5, 0.8333, 0.4728], ["C", 0.5, 0.3333, 0.4728], ["C", 0.6667, 0.6667, 0.4728], ["C", 0.8333, 0.0, 0.4728], ["C", 0.6667, 0.1667, 0.4728], ["C", 0.8333, 0.5, 0.4728], ["C", 0.0, 0.8333, 0.4728], ["C", 0.0, 0.3333, 0.4728], ["Si", 0.1667, 0.6667, 0.4317], ["Si", 0.3333, 0.0, 0.4317], ["Si", 0.1667, 0.1667, 0.4317], ["Si", 0.3333, 0.5, 0.4317], ["Si", 0.5, 0.8333, 0.4317], ["Si", 0.5, 0.3333, 0.4317], ["Si", 0.6667, 0.6667, 0.4317], ["Si", 0.8333, 0.0, 0.4317], ["Si", 0.6667, 0.1667, 0.4317], ["Si", 0.8333, 0.5, 0.4317], ["Si", 0.0, 0.8333, 0.4317], ["Si", 0.0, 0.3333, 0.4317], ["C", 1.0, 0.5, 0.4181], ["C", 0.1667, 0.8333, 0.4181], ["C", 0.0, 0.0, 0.4181], ["C", 0.1667, 0.3333, 0.4181], ["C", 0.3333, 0.6667, 0.4181], ["C", 0.3333, 0.1667, 0.4181], ["C", 0.5, 0.5, 0.4181], ["C", 0.6667, 0.8333, 0.4181], ["C", 0.5, 1.0, 0.4181], ["C", 0.6667, 0.3333, 0.4181], ["C", 0.8333, 0.6667, 0.4181], ["C", 0.8333, 0.1667, 0.4181], ["Si", 1.0, 0.5, 0.377], ["Si", 0.1667, 0.8333, 0.377], ["Si", 0.0, 0.0, 0.377], ["Si", 0.1667, 0.3333, 0.377], ["Si", 0.3333, 0.6667, 0.377], ["Si", 0.3333, 0.1667, 0.377], ["Si", 0.5, 0.5, 0.377], ["Si", 0.6667, 0.8333, 0.377], ["Si", 0.5, 1.0, 0.377], ["Si", 0.6667, 0.3333, 0.377], ["Si", 0.8333, 0.6667, 0.377], ["Si", 0.8333, 0.1667, 0.377], ["C", 0.1667, 0.6667, 0.3632], ["C", 0.3333, 0.0, 0.3632], ["C", 0.1667, 0.1667, 0.3632], ["C", 0.3333, 0.5, 0.3632], ["C", 0.5, 0.8333, 0.3632], ["C", 0.5, 0.3333, 0.3632], ["C", 0.6667, 0.6667, 0.3632], ["C", 0.8333, 0.0, 0.3632], ["C", 0.6667, 0.1667, 0.3632], ["C", 0.8333, 0.5, 0.3632], ["C", 0.0, 0.8333, 0.3632], ["C", 0.0, 0.3333, 0.3632], ["H", 0.1667, 0.6667, 0.34], ["H", 0.3333, 0.0, 0.34], ["H", 0.1667, 0.1667, 0.34], ["H", 0.3333, 0.5, 0.34], ["H", 0.5, 0.8333, 0.34], ["H", 0.5, 0.3333, 0.34], ["H", 0.6667, 0.6667, 0.34], ["H", 0.8333, 0.0, 0.34], ["H", 0.6667, 0.1667, 0.34], ["H", 0.8333, 0.5, 0.34], ["H", 0.0, 0.8333, 0.34], ["H", 0.0, 0.3333, 0.34], ["Si", 0.9998, 0.5046, 0.0001], ["Si", 0.1708, 0.8368, 0.9997], ["Si", 0.0017, 0.0101, 0.9989], ["Si", 0.1676, 0.3383, 0.0016], ["Si", 0.3334, 0.6682, 0.9994], ["Si", 0.3304, 0.1684, 0.0004], ["Si", 0.5019, 0.5046, 0.9993], ["Si", 0.669, 0.8377, 0.9986], ["Si", 0.4981, 0.003, 0.9984], ["Si", 0.6634, 0.3366, 0.9995], ["Si", 0.8335, 0.6708, 0.9988], ["Si", 0.8355, 0.1699, 0.9998], ["C", 0.1673, 0.6684, 0.0137], ["C", 0.3337, 0.0026, 0.014], ["C", 0.1658, 0.171, 0.0142], ["C", 0.3356, 0.5038, 0.0136], ["C", 0.5001, 0.8362, 0.0124], ["C", 0.499, 0.3369, 0.0136], ["C", 0.6679, 0.6697, 0.0131], ["C", 0.8339, 0.0038, 0.0137], ["C", 0.6668, 0.1697, 0.0125], ["C", 0.832, 0.5033, 0.0131], ["C", 0.0015, 0.8388, 0.0119], ["C", 0.0002, 0.3377, 0.0139], ["Si", 0.167, 0.6669, 0.0547], ["Si", 0.3335, 0.0001, 0.0546], ["Si", 0.1661, 0.1669, 0.0549], ["Si", 0.3341, 0.5008, 0.0548], ["Si", 0.5, 0.8341, 0.054], ["Si", 0.5001, 0.3342, 0.0545], ["Si", 0.667, 0.6671, 0.0543], ["Si", 0.8333, 0.0005, 0.0545], ["Si", 0.6664, 0.1668, 0.0541], ["Si", 0.8328, 0.5006, 0.0544], ["Si", 0.0001, 0.8344, 0.0539], ["Si", 0.9998, 0.334, 0.0549], ["C", 0.1667, 0.5, 0.0683], ["C", 0.3333, 0.8333, 0.0683], ["C", 0.1667, 1.0, 0.0683], ["C", 0.3333, 0.3333, 0.0683], ["C", 0.5, 0.6667, 0.0683], ["C", 0.5, 0.1667, 0.0683], ["C", 0.6667, 0.5, 0.0683], ["C", 0.8333, 0.8333, 0.0683], ["C", 0.6667, 1.0, 0.0683], ["C", 0.8333, 0.3333, 0.0683], ["C", 0.0, 0.6667, 0.0683], ["C", 0.0, 0.1667, 0.0683], ["Si", 0.1667, 0.5, 0.1095], ["Si", 0.3333, 0.8333, 0.1095], ["Si", 0.1667, 1.0, 0.1095], ["Si", 0.3333, 0.3333, 0.1095], ["Si", 0.5, 0.6667, 0.1095], ["Si", 0.5, 0.1667, 0.1095], ["Si", 0.6667, 0.5, 0.1095], ["Si", 0.8333, 0.8333, 0.1095], ["Si", 0.6667, 1.0, 0.1095], ["Si", 0.8333, 0.3333, 0.1095], ["Si", 0.0, 0.6667, 0.1095], ["Si", 0.0, 0.1667, 0.1095], ["C", 0.1667, 0.6667, 0.1232], ["C", 0.3333, 0.0, 0.1232], ["C", 0.1667, 0.1667, 0.1232], ["C", 0.3333, 0.5, 0.1232], ["C", 0.5, 0.8333, 0.1232], ["C", 0.5, 0.3333, 0.1232], ["C", 0.6667, 0.6667, 0.1232], ["C", 0.8333, 0.0, 0.1232], ["C", 0.6667, 0.1667, 0.1232], ["C", 0.8333, 0.5, 0.1232], ["C", 0.0, 0.8333, 0.1232], ["C", 0.0, 0.3333, 0.1232], ["Si", 0.1667, 0.6667, 0.1643], ["Si", 0.3333, 0.0, 0.1643], ["Si", 0.1667, 0.1667, 0.1643], ["Si", 0.3333, 0.5, 0.1643], ["Si", 0.5, 0.8333, 0.1643], ["Si", 0.5, 0.3333, 0.1643], ["Si", 0.6667, 0.6667, 0.1643], ["Si", 0.8333, 0.0, 0.1643], ["Si", 0.6667, 0.1667, 0.1643], ["Si", 0.8333, 0.5, 0.1643], ["Si", 0.0, 0.8333, 0.1643], ["Si", 0.0, 0.3333, 0.1643], ["C", 1.0, 0.5, 0.1779], ["C", 0.1667, 0.8333, 0.1779], ["C", 0.0, 0.0, 0.1779], ["C", 0.1667, 0.3333, 0.1779], ["C", 0.3333, 0.6667, 0.1779], ["C", 0.3333, 0.1667, 0.1779], ["C", 0.5, 0.5, 0.1779], ["C", 0.6667, 0.8333, 0.1779], ["C", 0.5, 1.0, 0.1779], ["C", 0.6667, 0.3333, 0.1779], ["C", 0.8333, 0.6667, 0.1779], ["C", 0.8333, 0.1667, 0.1779], ["Si", 1.0, 0.5, 0.219], ["Si", 0.1667, 0.8333, 0.219], ["Si", 0.0, 0.0, 0.219], ["Si", 0.1667, 0.3333, 0.219], ["Si", 0.3333, 0.6667, 0.219], ["Si", 0.3333, 0.1667, 0.219], ["Si", 0.5, 0.5, 0.219], ["Si", 0.6667, 0.8333, 0.219], ["Si", 0.5, 1.0, 0.219], ["Si", 0.6667, 0.3333, 0.219], ["Si", 0.8333, 0.6667, 0.219], ["Si", 0.8333, 0.1667, 0.219], ["C", 0.1667, 0.6667, 0.2328], ["C", 0.3333, 0.0, 0.2328], ["C", 0.1667, 0.1667, 0.2328], ["C", 0.3333, 0.5, 0.2328], ["C", 0.5, 0.8333, 0.2328], ["C", 0.5, 0.3333, 0.2328], ["C", 0.6667, 0.6667, 0.2328], ["C", 0.8333, 0.0, 0.2328], ["C", 0.6667, 0.1667, 0.2328], ["C", 0.8333, 0.5, 0.2328], ["C", 0.0, 0.8333, 0.2328], ["C", 0.0, 0.3333, 0.2328], ["H", 0.1667, 0.6667, 0.256], ["H", 0.3333, 0.0, 0.256], ["H", 0.1667, 0.1667, 0.256], ["H", 0.3333, 0.5, 0.256], ["H", 0.5, 0.8333, 0.256], ["H", 0.5, 0.3333, 0.256], ["H", 0.6667, 0.6667, 0.256], ["H", 0.8333, 0.0, 0.256], ["H", 0.6667, 0.1667, 0.256], ["H", 0.8333, 0.5, 0.256], ["H", 0.0, 0.8333, 0.256], ["H", 0.0, 0.3333, 0.256], ["O", 0.7949, 0.832, 0.743], ["O", 0.7502, 0.8729, 0.8577], ["O", 0.8369, 0.1716, 0.6324], ["Sn", 0.0211, 0.6816, 0.9376], ["O", 0.1724, 0.3715, 0.7919], ["O", 0.3208, 0.3187, 0.8338], ["O", 0.6544, 0.3359, 0.9636], ["Sc", 0.1888, 0.0221, 0.6613], ["O", 0.5228, 0.0617, 0.8053], ["O", 0.898, 0.0308, 0.9104], ["O", 0.5753, 0.9382, 0.9083], ["O", 0.0036, 0.837, 0.9162], ["Sn", 0.0626, 0.1669, 0.8066], ["O", 0.6528, 0.243, 0.9087], ["O", 0.3239, 0.1662, 0.9657], ["O", 0.655, 0.4813, 0.8783], ["O", 0.0027, 0.5019, 0.6311], ["O", 0.3355, 0.6642, 0.632], ["O", 0.5126, 0.5168, 0.6322], ["Sn", 0.5294, 0.4515, 0.7592], ["O", 0.0009, 0.0307, 0.9633], ["Sc", 0.6571, 0.5128, 0.9226], ["Sc", 0.7394, 0.8168, 0.7822], ["O", 0.6593, 0.8284, 0.6311], ["O", 0.661, 0.1707, 0.6916], ["Sn", 0.5681, 0.778, 0.8834], ["Sc", 0.7446, 0.1597, 0.8132], ["O", 0.8547, 0.5174, 0.9153], ["O", 0.3688, 0.0106, 0.9075], ["Sc", 0.3442, 0.2793, 0.8804], ["Sc", 0.0505, 0.8318, 0.8175], ["O", 0.4213, 0.2598, 0.738], ["Sn", 0.3811, 0.5164, 0.8186], ["O", 0.955, 0.3197, 0.9119], ["Sc", 0.3607, 0.8589, 0.6632], ["O", 0.1812, 0.8257, 0.9644], ["Sn", 0.9838, 0.1441, 0.6606], ["O", 0.8804, 0.3648, 0.7933], ["Sc", 0.381, 0.8582, 0.8216], ["O", 0.8434, 0.0428, 0.7942], ["O", 0.1722, 0.6577, 0.6795], ["Sn", 0.8034, 0.5165, 0.7963], ["Sc", 0.788, 0.4038, 0.8751], ["O", 0.4862, 0.0057, 0.9629], ["Sn", 0.8318, 0.8335, 0.7015], ["O", 0.8212, 0.7265, 0.8074], ["Sc", 0.5269, 0.6908, 0.6594], ["O", 0.8299, 0.0006, 0.6855], ["O", 0.3194, 0.1536, 0.6313], ["Sn", 0.1018, 0.5203, 0.7848], ["O", 0.1567, 0.1687, 0.684], ["O", 0.9908, 0.5074, 0.9643], ["O", 0.2828, 0.6362, 0.8123], ["Sc", 0.749, 0.6649, 0.8547], ["O", 0.1502, 0.326, 0.6311], ["O", 0.2149, 0.3277, 0.9106], ["O", 0.1711, 0.349, 0.9655], ["Sn", 0.7958, 0.298, 0.6629], ["Sc", 0.493, 0.1702, 0.7058], ["Sc", 0.4089, 0.1809, 0.8177], ["O", 0.0043, 0.8371, 0.6845], ["O", 0.829, 0.4897, 0.6781], ["Sc", 0.8225, 0.3286, 0.9382], ["O", 0.465, 0.7902, 0.6893], ["O", 0.0305, 0.6616, 0.792], ["O", 0.166, 0.0878, 0.8794], ["O", 0.317, 0.4981, 0.6813], ["Sc", 0.8379, 0.855, 0.9371], ["O", 0.5048, 0.5137, 0.963], ["Sn", 0.9543, 0.0134, 0.8704], ["O", 0.4882, 0.9828, 0.6317], ["Sc", 0.3257, 0.6275, 0.7161], ["O", 0.9914, 0.326, 0.6774], ["O", 0.6673, 0.6585, 0.6838], ["O", 0.8348, 0.6524, 0.6321], ["Sn", 0.3398, 0.4926, 0.9379], ["Sc", 0.6543, 0.49, 0.6595], ["O", 0.6905, 0.7086, 0.9071], ["O", 0.8417, 0.5343, 0.8394], ["O", 0.5294, 0.6135, 0.7864], ["Sc", 0.1657, 0.8926, 0.8863], ["O", 0.565, 0.3689, 0.7986], ["Sc", 0.3368, 0.338, 0.7025], ["O", 0.5204, 0.6213, 0.8509], ["O", 0.45, 0.1768, 0.8584], ["O", 0.0105, 0.0108, 0.6324], ["O", 0.4595, 0.3432, 0.9177], ["O", 0.9727, 0.8346, 0.8575], ["Sn", 0.0253, 0.2073, 0.9343], ["O", 0.331, 0.6579, 0.9635], ["O", 0.4142, 0.5069, 0.7324], ["O", 0.3973, 0.6532, 0.9095], ["Sn", 0.5496, 0.0755, 0.8802], ["O", 0.6744, 0.3334, 0.6319], ["O", 0.2317, 0.8821, 0.8392], ["Sn", 0.1633, 0.4942, 0.6558], ["O", 0.1876, 0.5889, 0.747], ["O", 0.7415, 0.5347, 0.756], ["Sc", 0.4676, 0.174, 0.9388], ["O", 0.6833, 0.8405, 0.964], ["O", 0.4941, 0.3287, 0.6826], ["Sc", 0.3759, 0.8298, 0.9318], ["O", 0.9859, 0.1777, 0.8445], ["O", 0.3297, 0.9991, 0.6867], ["O", 0.1566, 0.048, 0.803], ["O", 0.1828, 0.7313, 0.909], ["O", 0.1677, 0.8354, 0.6338], ["O", 0.4939, 0.8875, 0.8557], ["Sc", 0.9958, 0.6714, 0.6622], ["O", 0.7245, 0.2062, 0.8534], ["O", 0.838, 0.6747, 0.9623], ["O", 0.8532, 0.1854, 0.9642]]}, "structure_after_r2scan": {"lattice_angstrom": [[9.228, 5.328, 0.0], [-9.228, 5.328, 0.0], [0.0, 0.0, 45.981]], "sites_fractional": [["Si", 0.9991, 0.4988, 0.5947], ["Si", 0.1683, 0.8345, 0.5971], ["Si", 0.0009, 0.0002, 0.5962], ["Si", 0.1645, 0.3295, 0.5949], ["Si", 0.3353, 0.6666, 0.5953], ["Si", 0.3324, 0.1642, 0.5966], ["Si", 0.5021, 0.501, 0.5965], ["Si", 0.6662, 0.8317, 0.5963], ["Si", 0.4973, 0.9955, 0.5969], ["Si", 0.6667, 0.3301, 0.5958], ["Si", 0.8329, 0.6641, 0.5967], ["Si", 0.8317, 0.1648, 0.5957], ["C", 0.1674, 0.667, 0.5829], ["C", 0.333, 0.9984, 0.5825], ["C", 0.1664, 0.1654, 0.5821], ["C", 0.3329, 0.498, 0.5829], ["C", 0.5, 0.8316, 0.582], ["C", 0.5003, 0.3327, 0.5833], ["C", 0.6682, 0.6661, 0.5823], ["C", 0.8339, 0.9996, 0.583], ["C", 0.6652, 0.1634, 0.5829], ["C", 0.8329, 0.4981, 0.5821], ["C", 0.0004, 0.8325, 0.5835], ["C", 0.9986, 0.3318, 0.582], ["Si", 0.1671, 0.6674, 0.5414], ["Si", 0.333, 0.9994, 0.5416], ["Si", 0.1666, 0.1663, 0.5412], ["Si", 0.3335, 0.4997, 0.5414], ["Si", 0.4998, 0.8329, 0.5413], ["Si", 0.5001, 0.3332, 0.5417], ["Si", 0.667, 0.6665, 0.5415], ["Si", 0.8334, 0.9999, 0.5415], ["Si", 0.6661, 0.1658, 0.5415], ["Si", 0.833, 0.4996, 0.5412], ["Si", 0.0002, 0.8334, 0.5418], ["Si", 0.9994, 0.3328, 0.541], ["C", 0.1667, 0.5, 0.5277], ["C", 0.3333, 0.8333, 0.5277], ["C", 0.1667, 1.0, 0.5277], ["C", 0.3333, 0.3333, 0.5277], ["C", 0.5, 0.6667, 0.5277], ["C", 0.5, 0.1667, 0.5277], ["C", 0.6667, 0.5, 0.5277], ["C", 0.8333, 0.8333, 0.5277], ["C", 0.6667, 1.0, 0.5277], ["C", 0.8333, 0.3333, 0.5277], ["C", 0.0, 0.6667, 0.5277], ["C", 0.0, 0.1667, 0.5277], ["Si", 0.1667, 0.5, 0.4865], ["Si", 0.3333, 0.8333, 0.4865], ["Si", 0.1667, 1.0, 0.4865], ["Si", 0.3333, 0.3333, 0.4865], ["Si", 0.5, 0.6667, 0.4865], ["Si", 0.5, 0.1667, 0.4865], ["Si", 0.6667, 0.5, 0.4865], ["Si", 0.8333, 0.8333, 0.4865], ["Si", 0.6667, 1.0, 0.4865], ["Si", 0.8333, 0.3333, 0.4865], ["Si", 0.0, 0.6667, 0.4865], ["Si", 0.0, 0.1667, 0.4865], ["C", 0.1667, 0.6667, 0.4728], ["C", 0.3333, 0.0, 0.4728], ["C", 0.1667, 0.1667, 0.4728], ["C", 0.3333, 0.5, 0.4728], ["C", 0.5, 0.8333, 0.4728], ["C", 0.5, 0.3333, 0.4728], ["C", 0.6667, 0.6667, 0.4728], ["C", 0.8333, 0.0, 0.4728], ["C", 0.6667, 0.1667, 0.4728], ["C", 0.8333, 0.5, 0.4728], ["C", 0.0, 0.8333, 0.4728], ["C", 0.0, 0.3333, 0.4728], ["Si", 0.1667, 0.6667, 0.4317], ["Si", 0.3333, 0.0, 0.4317], ["Si", 0.1667, 0.1667, 0.4317], ["Si", 0.3333, 0.5, 0.4317], ["Si", 0.5, 0.8333, 0.4317], ["Si", 0.5, 0.3333, 0.4317], ["Si", 0.6667, 0.6667, 0.4317], ["Si", 0.8333, 0.0, 0.4317], ["Si", 0.6667, 0.1667, 0.4317], ["Si", 0.8333, 0.5, 0.4317], ["Si", 0.0, 0.8333, 0.4317], ["Si", 0.0, 0.3333, 0.4317], ["C", 1.0, 0.5, 0.4181], ["C", 0.1667, 0.8333, 0.4181], ["C", 0.0, 0.0, 0.4181], ["C", 0.1667, 0.3333, 0.4181], ["C", 0.3333, 0.6667, 0.4181], ["C", 0.3333, 0.1667, 0.4181], ["C", 0.5, 0.5, 0.4181], ["C", 0.6667, 0.8333, 0.4181], ["C", 0.5, 1.0, 0.4181], ["C", 0.6667, 0.3333, 0.4181], ["C", 0.8333, 0.6667, 0.4181], ["C", 0.8333, 0.1667, 0.4181], ["Si", 1.0, 0.5, 0.377], ["Si", 0.1667, 0.8333, 0.377], ["Si", 0.0, 0.0, 0.377], ["Si", 0.1667, 0.3333, 0.377], ["Si", 0.3333, 0.6667, 0.377], ["Si", 0.3333, 0.1667, 0.377], ["Si", 0.5, 0.5, 0.377], ["Si", 0.6667, 0.8333, 0.377], ["Si", 0.5, 1.0, 0.377], ["Si", 0.6667, 0.3333, 0.377], ["Si", 0.8333, 0.6667, 0.377], ["Si", 0.8333, 0.1667, 0.377], ["C", 0.1667, 0.6667, 0.3632], ["C", 0.3333, 0.0, 0.3632], ["C", 0.1667, 0.1667, 0.3632], ["C", 0.3333, 0.5, 0.3632], ["C", 0.5, 0.8333, 0.3632], ["C", 0.5, 0.3333, 0.3632], ["C", 0.6667, 0.6667, 0.3632], ["C", 0.8333, 0.0, 0.3632], ["C", 0.6667, 0.1667, 0.3632], ["C", 0.8333, 0.5, 0.3632], ["C", 0.0, 0.8333, 0.3632], ["C", 0.0, 0.3333, 0.3632], ["H", 0.1667, 0.6667, 0.34], ["H", 0.3333, 0.0, 0.34], ["H", 0.1667, 0.1667, 0.34], ["H", 0.3333, 0.5, 0.34], ["H", 0.5, 0.8333, 0.34], ["H", 0.5, 0.3333, 0.34], ["H", 0.6667, 0.6667, 0.34], ["H", 0.8333, 0.0, 0.34], ["H", 0.6667, 0.1667, 0.34], ["H", 0.8333, 0.5, 0.34], ["H", 0.0, 0.8333, 0.34], ["H", 0.0, 0.3333, 0.34], ["Si", 0.9991, 0.5018, 0.0006], ["Si", 0.1698, 0.8344, 1.0], ["Si", 0.0011, 0.0073, 0.9993], ["Si", 0.1667, 0.3359, 0.002], ["Si", 0.3326, 0.6656, 0.9998], ["Si", 0.33, 0.1663, 0.0005], ["Si", 0.501, 0.5017, 0.9996], ["Si", 0.6682, 0.8352, 0.9991], ["Si", 0.4973, 0.0001, 0.9988], ["Si", 0.6627, 0.334, 0.9996], ["Si", 0.8329, 0.6682, 0.9994], ["Si", 0.8351, 0.1674, 0.0002], ["C", 0.1668, 0.6664, 0.0138], ["C", 0.3331, 0.0007, 0.014], ["C", 0.1657, 0.169, 0.0142], ["C", 0.3349, 0.5014, 0.0137], ["C", 0.4995, 0.834, 0.0125], ["C", 0.4986, 0.3346, 0.0136], ["C", 0.667, 0.6673, 0.0132], ["C", 0.8333, 0.0015, 0.0139], ["C", 0.6662, 0.1675, 0.0124], ["C", 0.8313, 0.5009, 0.0132], ["C", 0.001, 0.8366, 0.012], ["C", 0.9997, 0.3355, 0.0141], ["Si", 0.1669, 0.6666, 0.0547], ["Si", 0.3333, 0.9998, 0.0547], ["Si", 0.1661, 0.1666, 0.055], ["Si", 0.334, 0.5004, 0.0549], ["Si", 0.4999, 0.8336, 0.0541], ["Si", 0.5, 0.3338, 0.0546], ["Si", 0.6668, 0.6665, 0.0544], ["Si", 0.8332, 0.0001, 0.0546], ["Si", 0.6663, 0.1664, 0.0542], ["Si", 0.8325, 0.5001, 0.0545], ["Si", 0.0001, 0.8342, 0.0541], ["Si", 0.9997, 0.3337, 0.055], ["C", 0.1667, 0.5, 0.0683], ["C", 0.3333, 0.8333, 0.0683], ["C", 0.1667, 1.0, 0.0683], ["C", 0.3333, 0.3333, 0.0683], ["C", 0.5, 0.6667, 0.0683], ["C", 0.5, 0.1667, 0.0683], ["C", 0.6667, 0.5, 0.0683], ["C", 0.8333, 0.8333, 0.0683], ["C", 0.6667, 1.0, 0.0683], ["C", 0.8333, 0.3333, 0.0683], ["C", 0.0, 0.6667, 0.0683], ["C", 0.0, 0.1667, 0.0683], ["Si", 0.1667, 0.5, 0.1095], ["Si", 0.3333, 0.8333, 0.1095], ["Si", 0.1667, 1.0, 0.1095], ["Si", 0.3333, 0.3333, 0.1095], ["Si", 0.5, 0.6667, 0.1095], ["Si", 0.5, 0.1667, 0.1095], ["Si", 0.6667, 0.5, 0.1095], ["Si", 0.8333, 0.8333, 0.1095], ["Si", 0.6667, 1.0, 0.1095], ["Si", 0.8333, 0.3333, 0.1095], ["Si", 0.0, 0.6667, 0.1095], ["Si", 0.0, 0.1667, 0.1095], ["C", 0.1667, 0.6667, 0.1232], ["C", 0.3333, 0.0, 0.1232], ["C", 0.1667, 0.1667, 0.1232], ["C", 0.3333, 0.5, 0.1232], ["C", 0.5, 0.8333, 0.1232], ["C", 0.5, 0.3333, 0.1232], ["C", 0.6667, 0.6667, 0.1232], ["C", 0.8333, 0.0, 0.1232], ["C", 0.6667, 0.1667, 0.1232], ["C", 0.8333, 0.5, 0.1232], ["C", 0.0, 0.8333, 0.1232], ["C", 0.0, 0.3333, 0.1232], ["Si", 0.1667, 0.6667, 0.1643], ["Si", 0.3333, 0.0, 0.1643], ["Si", 0.1667, 0.1667, 0.1643], ["Si", 0.3333, 0.5, 0.1643], ["Si", 0.5, 0.8333, 0.1643], ["Si", 0.5, 0.3333, 0.1643], ["Si", 0.6667, 0.6667, 0.1643], ["Si", 0.8333, 0.0, 0.1643], ["Si", 0.6667, 0.1667, 0.1643], ["Si", 0.8333, 0.5, 0.1643], ["Si", 0.0, 0.8333, 0.1643], ["Si", 0.0, 0.3333, 0.1643], ["C", 1.0, 0.5, 0.1779], ["C", 0.1667, 0.8333, 0.1779], ["C", 0.0, 0.0, 0.1779], ["C", 0.1667, 0.3333, 0.1779], ["C", 0.3333, 0.6667, 0.1779], ["C", 0.3333, 0.1667, 0.1779], ["C", 0.5, 0.5, 0.1779], ["C", 0.6667, 0.8333, 0.1779], ["C", 0.5, 1.0, 0.1779], ["C", 0.6667, 0.3333, 0.1779], ["C", 0.8333, 0.6667, 0.1779], ["C", 0.8333, 0.1667, 0.1779], ["Si", 1.0, 0.5, 0.219], ["Si", 0.1667, 0.8333, 0.219], ["Si", 0.0, 0.0, 0.219], ["Si", 0.1667, 0.3333, 0.219], ["Si", 0.3333, 0.6667, 0.219], ["Si", 0.3333, 0.1667, 0.219], ["Si", 0.5, 0.5, 0.219], ["Si", 0.6667, 0.8333, 0.219], ["Si", 0.5, 1.0, 0.219], ["Si", 0.6667, 0.3333, 0.219], ["Si", 0.8333, 0.6667, 0.219], ["Si", 0.8333, 0.1667, 0.219], ["C", 0.1667, 0.6667, 0.2328], ["C", 0.3333, 0.0, 0.2328], ["C", 0.1667, 0.1667, 0.2328], ["C", 0.3333, 0.5, 0.2328], ["C", 0.5, 0.8333, 0.2328], ["C", 0.5, 0.3333, 0.2328], ["C", 0.6667, 0.6667, 0.2328], ["C", 0.8333, 0.0, 0.2328], ["C", 0.6667, 0.1667, 0.2328], ["C", 0.8333, 0.5, 0.2328], ["C", 0.0, 0.8333, 0.2328], ["C", 0.0, 0.3333, 0.2328], ["H", 0.1667, 0.6667, 0.256], ["H", 0.3333, 0.0, 0.256], ["H", 0.1667, 0.1667, 0.256], ["H", 0.3333, 0.5, 0.256], ["H", 0.5, 0.8333, 0.256], ["H", 0.5, 0.3333, 0.256], ["H", 0.6667, 0.6667, 0.256], ["H", 0.8333, 0.0, 0.256], ["H", 0.6667, 0.1667, 0.256], ["H", 0.8333, 0.5, 0.256], ["H", 0.0, 0.8333, 0.256], ["H", 0.0, 0.3333, 0.256], ["O", 0.795, 0.8244, 0.7425], ["O", 0.7498, 0.8563, 0.8587], ["O", 0.8358, 0.169, 0.6324], ["Sn", 0.0191, 0.6757, 0.9385], ["O", 0.1629, 0.3523, 0.7919], ["O", 0.3185, 0.307, 0.8337], ["O", 0.6531, 0.3307, 0.9634], ["Sc", 0.1884, 0.0194, 0.6604], ["O", 0.5183, 0.0468, 0.8055], ["O", 0.8973, 0.0236, 0.9108], ["O", 0.5738, 0.9275, 0.9085], ["O", 0.0009, 0.8283, 0.9161], ["Sn", 0.0576, 0.1509, 0.8074], ["O", 0.6546, 0.2339, 0.9086], ["O", 0.3244, 0.1632, 0.9657], ["O", 0.6609, 0.4742, 0.879], ["O", 0.0017, 0.4989, 0.6312], ["O", 0.3348, 0.6617, 0.6321], ["O", 0.5114, 0.5141, 0.6321], ["Sn", 0.5295, 0.4426, 0.7588], ["O", 0.9998, 0.0253, 0.9634], ["Sc", 0.6561, 0.5035, 0.9234], ["Sc", 0.7399, 0.8039, 0.7816], ["O", 0.6595, 0.8275, 0.6312], ["O", 0.664, 0.1706, 0.6914], ["Sn", 0.5672, 0.7664, 0.8841], ["Sc", 0.7395, 0.1451, 0.8129], ["O", 0.8547, 0.5096, 0.916], ["O", 0.3694, 0.0007, 0.9074], ["Sc", 0.3408, 0.2678, 0.8806], ["Sc", 0.0505, 0.8177, 0.8179], ["O", 0.4205, 0.2523, 0.7379], ["Sn", 0.3816, 0.5051, 0.8191], ["O", 0.9552, 0.3132, 0.9121], ["Sc", 0.3604, 0.8556, 0.6626], ["O", 0.1788, 0.8219, 0.9645], ["Sn", 0.9837, 0.1421, 0.66], ["O", 0.8775, 0.3507, 0.7932], ["Sc", 0.3797, 0.8432, 0.8221], ["O", 0.84, 0.0275, 0.7949], ["O", 0.1715, 0.6533, 0.6795], ["Sn", 0.8029, 0.5034, 0.7961], ["Sc", 0.7906, 0.3932, 0.8759], ["O", 0.4853, 0.0002, 0.9631], ["Sn", 0.8316, 0.8299, 0.7007], ["O", 0.823, 0.716, 0.8075], ["Sc", 0.5265, 0.6878, 0.6586], ["O", 0.8332, 0.0005, 0.686], ["O", 0.32, 0.1532, 0.6313], ["Sn", 0.1, 0.5046, 0.7846], ["O", 0.1556, 0.1653, 0.6837], ["O", 0.9899, 0.5023, 0.9646], ["O", 0.2803, 0.6202, 0.8127], ["Sc", 0.7471, 0.651, 0.8541], ["O", 0.1497, 0.3239, 0.6312], ["O", 0.2153, 0.3186, 0.9115], ["O", 0.1688, 0.3449, 0.9656], ["Sn", 0.7964, 0.2966, 0.6621], ["Sc", 0.4936, 0.1665, 0.7049], ["Sc", 0.4086, 0.1689, 0.8178], ["O", 0.004, 0.8332, 0.6845], ["O", 0.8286, 0.4863, 0.6779], ["Sc", 0.8229, 0.3226, 0.9389], ["O", 0.4639, 0.7854, 0.6894], ["O", 0.03, 0.6458, 0.7926], ["O", 0.1659, 0.0741, 0.8799], ["O", 0.3147, 0.4923, 0.6813], ["Sc", 0.8349, 0.8479, 0.9382], ["O", 0.5021, 0.5066, 0.9631], ["Sn", 0.9536, 0.9958, 0.8717], ["O", 0.4882, 0.9817, 0.6318], ["Sc", 0.3259, 0.6218, 0.7155], ["O", 0.9905, 0.3232, 0.6772], ["O", 0.6659, 0.6552, 0.6837], ["O", 0.834, 0.6501, 0.6321], ["Sn", 0.3371, 0.4864, 0.9386], ["Sc", 0.6537, 0.4868, 0.6588], ["O", 0.686, 0.6985, 0.9086], ["O", 0.8374, 0.5186, 0.839], ["O", 0.5292, 0.6013, 0.7873], ["Sc", 0.1656, 0.8798, 0.8866], ["O", 0.5642, 0.3559, 0.7981], ["Sc", 0.3354, 0.3327, 0.7021], ["O", 0.5163, 0.6061, 0.8521], ["O", 0.4499, 0.1662, 0.8585], ["O", 0.0094, 0.0081, 0.6324], ["O", 0.4605, 0.3333, 0.9169], ["O", 0.9719, 0.8188, 0.8577], ["Sn", 0.0237, 0.2, 0.9349], ["O", 0.3306, 0.6534, 0.9637], ["O", 0.4171, 0.5023, 0.7323], ["O", 0.3935, 0.6435, 0.9095], ["Sn", 0.5502, 0.0658, 0.8804], ["O", 0.6733, 0.3309, 0.6318], ["O", 0.2313, 0.8673, 0.84], ["Sn", 0.1624, 0.4909, 0.6554], ["O", 0.1902, 0.579, 0.7476], ["O", 0.742, 0.5288, 0.7565], ["Sc", 0.4659, 0.1656, 0.9393], ["O", 0.6817, 0.8362, 0.9644], ["O", 0.4944, 0.3265, 0.6826], ["Sc", 0.3755, 0.8227, 0.9326], ["O", 0.9864, 0.1594, 0.8458], ["O", 0.3297, 0.9963, 0.6862], ["O", 0.1534, 0.0342, 0.8038], ["O", 0.1809, 0.7214, 0.9102], ["O", 0.1673, 0.8328, 0.6338], ["O", 0.4986, 0.8793, 0.8555], ["Sc", 0.9949, 0.6681, 0.6617], ["O", 0.7233, 0.1945, 0.8531], ["O", 0.8378, 0.6709, 0.9627], ["O", 0.8527, 0.1802, 0.9645]]}, "definitions": "The barrier for holes is the channel's valence edge less the insulator's, and that for electrons is the insulator's conduction edge less the channel's. By our own rule, the glass's valence edge passes over one filled level for every 20 anions, which in oxides usually puts it 0.2 to 0.7 eV under the highest, and with nitrogen can put it further. Its conduction edge passes over up to as many empty levels that are spread over fewer than ten atoms.", "run_times": ["r²SCAN and HSE06 on the channel's crystal (8 atoms): 8 s on 16 vCPUs (Intel Xeon).", "melt, quench and vibrations of the glass with PET-MAD, 6 runs (108 atoms): 2,103 to 2,204 s each on 4 vCPUs (AMD EPYC).", "r²SCAN relaxation of the glass in the DFT code, 6 runs (108 atoms): 97 to 537 s each on 16 vCPUs (AMD EPYC).", "levels of the glass in the DFT code, once with HSE06 and twice with dielectric-dependent PBE0, 6 runs (108 atoms): 332 to 601 s each on 16 vCPUs (AMD EPYC, Intel Xeon).", "melt and quench of the insulator on the channel with PET-MAD, 10 runs (280 atoms): 701 to 1,412 s each on 16 vCPUs (AMD EPYC, Intel Xeon).", "r²SCAN relaxation of the stack in the DFT code, 10 runs (376 atoms): 295 to 664 s each on 16 vCPUs (AMD EPYC, Intel Xeon)."]}